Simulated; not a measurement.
{"formula": "ScCoAl4", "space_group": "Cmcm", "property": "Bader charges", "method": {"name": "r²SCAN, with Bader's analysis of the density", "program": "our DFT code", "known_error": "In our tests on over 100 crystals, our DFT code's and VASP's mean charges of an element differed by 0.01 e in the median, and by about 0.3 e at most, in perchlorates, where our DFT code's match a calculation with all the electrons."}, "notes": ["Sites are numbered by element in the order of the structure's list, and are given only where an element's atoms differ by 0.05 e or more.", "A Bader charge is not an oxidation state: in a salt it's usually smaller, and in an alloy it also counts how the atoms share the space.", "Our own script averages the atoms' charges, and gives any maximum of the density on a bond between two like atoms of a non-metal or metalloid to those atoms.", "Electrons between the atoms, as in an electride, count as an atom's unless the density has a maximum there.", "The remaining notes are on the crystal's structure and ground state.", "r²SCAN puts the magnetic metals Cr, Fe and Co too low in energy beside many of their compounds, so one that has been made can seem unstable, most of all where that element is among its competing phases."], "structure": {"cell": {"a": 3.957, "b": 15.045, "c": 6.424}, "sites": [["Sc", "4c", 0, 0.3763, 0.25], ["Co", "4c", 0, 0.726, 0.25], ["Al", "4a", 0, 0, 0], ["Al", "4c", 0, 0.5743, 0.25], ["Al", "8f", 0, 0.1878, 0.0508]], "relaxed_in": "r²SCAN", "starting_structure": "a calculated one from the Alexandria database"}, "values": {"mean_charges_e": {"Sc": 1.49, "Co": -4.06, "Al": 0.64}, "charges_of_unlike_sites_e": {"Al1": -0.53, "Al2": 0.43, "Al3": 1.34}, "mean_basin_volumes_Å3": {"Sc": 11.9, "Co": 28.5, "Al": 13.8}}, "ground_state": {"method": "r²SCAN", "program": "our DFT code", "energy_above_hull_meV_per_atom": 89, "magnetic_order": "none"}, "run_times": {"this_property": ["Our DFT code, r²SCAN single point with Bader charges (12 atoms, 480 k-points): 11 s on 16 vCPUs (Intel Xeon)."]}}